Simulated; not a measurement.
{"formula": "Ba4AuIn3", "space_group": "P4/mmm", "property": "relaxed structure and formation energy", "method": {"name": "r²SCAN", "program": "dft", "known_error": "On alloys and other crystals with few anions or none in our tests, it missed measured formation enthalpies by 0.05 eV per atom and volumes by 1.5% on average. Its competing phases and elements may have used any of our builds. Put on one zero, their energies agreed within 0.13 meV per atom in nine of ten, but about one magnetic run in fifty ended in another state."}, "notes": ["A learned potential took the relaxation's first steps, and DFT finished it. No distortion of lower symmetry was looked for, except any that an order of spins or orbitals brings, so the crystal may be unstable against one.", "The values with spin–orbit coupling rest on a further run, with no atom moved and the spins started along c. All the others leave it out.", "The hull is built from a list of measured and predicted phases of these elements, in the same method. Most of those were relaxed by a learned potential and then loosely by DFT, which in a few left the potential's cell as it was.", "In our tests the cohesive energies of 22 transition metals missed by 0.4 eV per atom on average, and a compound carries its elements' errors in proportion.", "The states at the Fermi level are averaged over about 0.1 eV.", "A label such as Ba1 counts that element's sites, in the structure's order.", "The formation energy is relative to bcc Ba, fcc Au and tetragonal In.", "Our list of phases has no other structure of this formula, so none was compared."], "caution": "Some of these results are doubtful; see the notes after them.", "structure": {"cell": {"a": 4.166, "c": 17.037}, "sites": [["Ba", "2g", 0, 0, 0.1145], ["Ba", "2g", 0, 0, 0.3722], ["Au", "1c", 0.5, 0.5, 0], ["In", "1d", 0.5, 0.5, 0.5], ["In", "2h", 0.5, 0.5, 0.2454]], "relaxed_in": "r²SCAN", "before_relaxation": {"source": "a calculated one from the Alexandria database", "space_group": "P4/mmm", "cell": {"a": 4.199, "c": 17.009}, "sites": [["Ba", "2g", 0, 0, 0.1158], ["Ba", "2g", 0, 0, 0.3726], ["Au", "1c", 0.5, 0.5, 0], ["In", "1d", 0.5, 0.5, 0.5], ["In", "2h", 0.5, 0.5, 0.2472]]}}, "values": {"formation_energy_eV_per_atom": -0.57, "energy_above_hull_meV_per_atom": 62, "cohesive_energy_eV_per_atom": 2.92, "band_gap_eV": 0.0, "states_at_fermi_level_per_eV_per_atom": 0.66, "unenhanced_sommerfeld_coefficient_mJ_per_K2_per_mol_of_atoms": 1.54, "density_g_per_cm3": 6.13, "volume_Å3_per_atom": 36.96, "magnetic_order": "antiferromagnetic", "kind_of_order_is_decided_in_this_method": false, "net_moment_μB_per_formula_unit": 0.0, "formation_energy_with_spin_orbit_eV_per_atom": -0.568, "band_gap_with_spin_orbit_eV": 0.0, "states_at_fermi_level_with_spin_orbit_per_eV_per_atom": 0.65, "dimensions_of_bonding": 3, "is_polar": false, "nearest_neighbours_Å": {"Ba–Au": 3.53, "Ba–In": 3.65}, "neighbours": {"Ba1": "4 Au at 3.53 Å, 4 In at 3.69 Å and 5 Ba (1 at 3.90 and 4 at 4.17 Å)", "Ba2": "8 In (4 at 3.65 and 4 at 3.66 Å) and 4 Ba at 4.17 Å", "Au": "8 Ba at 3.53 Å [cube]", "In1": "8 Ba at 3.66 Å", "In2": "8 Ba (4 at 3.65 and 4 at 3.69 Å)"}, "lowest_mixture_of_other_formulas": [{"formula": "BaIn", "space_group": "Cmcm", "share_of_atoms": 0.75, "formation_energy_eV_per_atom": -0.579, "structure_is_from": "the Materials Project"}, {"formula": "BaAu", "space_group": "Pnma", "share_of_atoms": 0.25, "formation_energy_eV_per_atom": -0.789, "structure_is_from": "the Materials Project"}], "energy_above_that_mixture_meV_per_atom": 62}, "notes_on_the_results": {"notes": ["The relaxed crystal is itself among the listed phases, one from Alexandria.", "The magnetic order is undecided, since the lowest states are too close to rank with confidence. Only some starts reach its moments, and DFT often gives such a metal moments that the real one lacks, so this one's may not be real."]}, "run_times": {"relaxation_and_ground_state": ["The learned potential PET-MAD, first guess at the structure, which DFT may not use (8 atoms): 14 s on 4 vCPUs (AMD EPYC).", "r²SCAN single point, 5 runs (8 atoms): from 10 s (144 k-points, light settings) to 27 s (144 k-points, spin-polarised, light settings) on 4 vCPUs (AMD EPYC), summing to 98 s.", "r²SCAN single point, 10 runs (16 atoms, 72 k-points, spin-polarised, light settings): 10 to 29 s each on 16 vCPUs (AMD EPYC), summing to 3.2 min.", "r²SCAN relaxation, 4 runs: from 9 s (8 atoms, 243 k-points, 4 steps) to 55 s (16 atoms, 144 k-points, spin-polarised, 4 steps) on 16 vCPUs (AMD EPYC), summing to 2.0 min.", "r²SCAN single point with band energies (16 atoms, 144 k-points, bands at 63 k-points, spin-polarised): 49 s on 16 vCPUs (AMD EPYC).", "r²SCAN single point with density of states (16 atoms, 36 k-points, 288-point k-mesh for the density of states, spin-polarised): 32 s on 16 vCPUs (AMD EPYC).", "r²SCAN+SOC single point with density of states (16 atoms, 36 k-points, 288-point k-mesh for the density of states): 65 s on 16 vCPUs (AMD EPYC).", "Together these used 2.2 vCPU-hours."]}}